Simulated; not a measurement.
{"formula": "K2RhF8", "space_group": "C2/m", "property": "band gap", "method": {"name": "HSE06, without phonons or spin–orbit coupling", "program": "dft", "known_error": "In our one test on a magnet of a 4d or 5d metal HSE06's gap was about 2 eV wider than the measured one, and in 44 magnetic insulators of 3d metals it missed by 0.7 eV on average."}, "notes": ["Whether the gap is direct is judged in the zone of the magnetic cell, which is twice as large as the crystal's primitive cell and folds its bands.", "The remaining notes are on the crystal's structure and ground state.", "r²SCAN can choose the wrong magnetic order, or give one to a crystal that really has none."], "caution": "The crystal's structure or ground state is in some doubt; see the notes after the results.", "structure": {"cell": {"a": 10.997, "b": 7.95, "c": 4.905, "beta": 114.46}, "sites": [["K", "4i", 0.3309, 0, 0.693], ["Rh", "2a", 0, 0, 0], ["F", "4i", 0.1022, 0, 0.7852], ["F", "4i", 0.4291, 0, 0.2936], ["F", "8j", 0.114, 0.1657, 0.2529]], "relaxed_in": "r²SCAN", "starting_structure": "a calculated one from the Alexandria database"}, "values": {"band_gap_eV": 2.16, "gap_type": "direct", "least_direct_gap_eV": 2.16}, "ground_state": {"method": "r²SCAN", "program": "dft", "energy_above_hull_meV_per_atom": 31, "band_gap_eV": 0.51, "magnetic_order": "antiferromagnetic"}, "notes_on_the_results": {"notes": ["The remaining notes are on the crystal's structure and ground state.", "The ground state leaves out spin–orbit coupling, which is strong on Rh, and can change or remove the moments, and with them the order and any gap."]}, "run_times": {"this_property": ["HSE06 single point with band energies (22 atoms, 3×3×3 k-mesh, bands at 7 k-points, spin-polarised): 1.8 min on 16 vCPUs (Intel Xeon)."]}}